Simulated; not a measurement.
{"formula": "Ca2MnPd4Ge3", "space_group": "P-4m2", "property": "magnetic ground state among collinear orders", "method": {"name": "r²SCAN", "program": "dft", "known_error": "On metals of V to Ni other than oxides and halides in our tests, it told rightly whether a magnet has a net moment or is an antiferromagnet in 82 of 96, made strong magnets' net moments 14% too large on average, and gave moments to 13 of 22 that have no magnetic order. Its competing phases and elements may have used any of our builds. Put on one zero, their energies agreed within 0.13 meV per atom in nine of ten, but about one magnetic run in fifty ended in another state."}, "notes": ["The moments are spins alone, and a site's is that within a sphere whose radius is about 0.4 of its atom's shortest bond.", "Plain r²SCAN's moments in the antiferromagnetic metals that we tested were about right where the measured ones are large, but 1 to 2 μB too high where those are about 2 μB or less. Plain r²SCAN also gives moments, small or large, to many metals that have no magnetic order."], "caution": "Some of these results are doubtful; see the notes after them.", "values": {"magnetic_order": "antiferromagnetic", "kind_of_order_is_decided_in_this_method": true, "net_moment_μB_per_formula_unit": 0.0, "site_moments_μB": {"Mn": [4.05, -4.05]}, "list_of_orders": [{"order": "the ground state's order (spins opposed in all of the Mn–Mn pairs at 4.17 Å and all at 10.76 Å)", "energy_meV_per_magnetic_atom": -33}, {"order": "spins opposed in all of the Mn–Mn pairs at 4.17 Å and half at 10.76 Å", "energy_meV_per_magnetic_atom": -15.3}, {"order": "spins opposed in all of the Mn–Mn pairs at 4.17 Å and none at 10.76 Å", "energy_meV_per_magnetic_atom": -8.5}, {"order": "parallel spins", "energy_meV_per_magnetic_atom": 0}]}, "structure": {"cell": {"a": 4.213, "c": 10.564}, "sites": [["Ca", "2g", 0, 0.5, 0.2541], ["Mn", "1a", 0, 0, 0], ["Pd", "1c", 0.5, 0.5, 0.5], ["Pd", "1d", 0, 0, 0.5], ["Pd", "2g", 0, 0.5, 0.8607], ["Ge", "1b", 0.5, 0.5, 0], ["Ge", "2g", 0, 0.5, 0.6295]], "relaxed_in": "r²SCAN", "starting_structure": "a calculated one from the Alexandria database"}, "ground_state": {"method": "r²SCAN", "program": "dft", "energy_above_hull_meV_per_atom": 50}, "notes_on_the_results": {"notes": ["By their coarse meshes of k-points, the list's energies can be several meV off.", "Spins are opposed in all of the Mn–Mn pairs at 4.21 Å and in none at 5.96 Å. The spins form alternating (111) layers, 2.9 Å apart.", "This is the lowest state found from seven collinear starts. The list's distances and energies, per Mn, are from rougher runs with fewer k-points, on the structure relaxed from parallel spins. With the two compared states relaxed and with the full k-points, this state lies 42 meV per Mn below parallel spins. The list leaves out further states, from +22 up."]}}